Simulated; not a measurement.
{"formula": "Rb6AuH2Cl3", "space_group": "C2/m", "property": "refractive index and optical absorption", "method": {"name": "r²SCAN+rVV10 by independent particles, moved to HSE06's gap, without excitons, local fields, phonons or spin–orbit coupling", "program": "dft", "known_error": "In our tests on 54 crystals with direct gaps over 1.2 eV, it missed the refractive index measured below the gap by 3% on average, while Abbe numbers were about a quarter too high, and absorption near the edge was often only half the measured."}, "notes": ["If p, d or f levels of Au form a band edge, spin–orbit coupling mixes them, which can brighten a weak or forbidden transition, though not one that parity forbids, and can shrink the spread between polarisations.", "The onsets share the error of HSE06's gap. In our tests on 150 semiconductors to which it gave 1 to 4 eV, HSE06 missed the measured gap by 0.3 eV on average, and was up to about 1 eV too narrow in ionic ones.", "Coordinates of k are in the reciprocal axes of the conventional cell.", "The remaining notes are on the crystal's structure and ground state.", "In our tests on compounds of Rh, Ir, Pd, Pt or Au with oxygen or a halogen, the gap in r²SCAN+rVV10 was typically 30 to 50% narrower than HSE06's, which may itself be too wide."], "caution": "Some of these results are doubtful; see the notes after them.", "structure": {"cell": {"a": 19.87, "b": 4.55, "c": 9.191, "beta": 103.46}, "sites": [["Rb", "4i", 0.1716, 0, 0.0988], ["Rb", "4i", 0.1712, 0, 0.5736], ["Rb", "4i", 0.4924, 0, 0.7355], ["Au", "2a", 0, 0, 0], ["H", "4i", 0.3294, 0, 0.6599], ["Cl", "2c", 0, 0, 0.5], ["Cl", "4i", 0.3372, 0, 0.1694]], "relaxed_in": "r²SCAN+rVV10", "starting_structure": "a calculated one from the Alexandria database"}, "values": {"refractive_index_at_long_wavelengths": 1.67, "electronic_permittivity": 2.78, "refractive_index_at_589_nm": 1.72, "refractive_index_at_589_nm_by_polarisation": {"at 37° from a": 1.7, "at 50° from c": 1.72, "along b": 1.73}, "birefringence_at_long_wavelengths": 0.014, "birefringence_at_589_nm": 0.023, "abbe_number": 19, "onset_of_direct_absorption_at_1_per_μm_eV": 3.88, "onset_above_band_gap_eV": 0.06, "onset_of_direct_absorption_at_10_per_μm_eV": 4.39, "direct_absorption_at_589_nm_per_μm": 0, "efficiency_of_an_ideal_solar_cell_0.5_μm_thick_by_direct_absorption_percent": 0.1}, "ground_state": {"method": "r²SCAN+rVV10", "program": "dft", "energy_above_hull_meV_per_atom": 44, "magnetic_order": "none"}, "notes_on_the_results": {"notes": ["Every transition is moved up by 0.65 eV, which makes the least direct gap 3.87 eV, as in HSE06. The band gap in HSE06 is 3.82 eV, and without phonons nothing is absorbed between the two.", "The transition across r²SCAN+rVV10's least direct gap, at the zone-boundary point k = (0.5, 0.5, −0.5), is weak: its Kane energy 2|p|²/m is 0.20 eV, as a mean over polarisations. That is summed over the 2 transitions within about 0.03 eV of the lowest. The first transition at that point whose mean Kane energy is 1 eV or more lies 0.53 eV higher.", "Some polarisation reaches 1 per μm at 3.87 eV, and at 4.19 eV all of them do, a spread of 0.32 eV. The first polarisation lies at 37° from a and the last at 31° from c, 82° apart.", "Up to 11 eV, the mean ε₂, smoothed by 0.1 eV, has peaks of 2.4 at 4.5 eV, 3.8 at 5.6 eV, 2.2 at 6.3 eV and 2.1 at 8.1 eV.", "Spin–orbit coupling, which is left out, narrows the least direct gap by 0.11 eV, and may move the onsets by as much."]}, "run_times": {"this_property": ["HSE06 single point with band energies (12 atoms, 15 k-points, bands at 9 k-points): 16 s on 16 vCPUs (Intel Xeon).", "r²SCAN+rVV10 single point with independent-particle optics (12 atoms, 36 k-points, 118 bands, k·p interpolation between the k-points): 67 s on 4 vCPUs (Intel Xeon).", "r²SCAN+rVV10 single point with independent-particle optics (12 atoms, 36 k-points, 1 k-point for the optics, 29 empty bands): 45 s on 4 vCPUs (Intel Xeon).", "Together these used 12 vCPU-minutes."]}}